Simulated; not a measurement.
{"film": "amorphous In–Ga–Zn oxide (In:Ga:Zn = 1:1:4)", "defect": "one added H", "series": "Added H atoms in amorphous In–Ga–Zn oxide (In:Ga:Zn = 1:1:4), from site to site", "method": "Plane-wave PAW DFT in our DFT code, at the one k-point (¼, ¼, ¼) and at the film's own fixed lattice. r²SCAN found the structures, with the middle of a smooth cutoff at 330 eV in the searches and then at 540 eV. HSE06, DD-PBE0 and HISS are single points at those structures, at 510 eV. DD-PBE0 has 1/ε∞ = 0.272 of exact exchange, by the film's calculated ε∞, and HISS is a double range-separated hybrid. An even number of electrons was relaxed without spin, and then tested for a lower magnetic state in r²SCAN, but in the hybrids only at saddles with a narrow gap. \"HSE06, relaxed\" is no single point, but has each structure converged again in HSE06. At each charge DFT relaxed starting structures about the site, and for a full shell that stayed there a learned potential proposed more. The lowest form at the site was taken, which needn't be the lowest in the cell. Where hops were searched, it then settled, step by step, into any lower minimum that it reaches with its electrons kept, either over less than 0.2 eV or, if that minimum is no hop away, by a way no higher than its lowest hop. Values are for the settled form unless they say otherwise. H was searched throughout one sphere, of radius 3.5 Å about an O, so its forms lie at different places. At +1 it's a hydroxyl. At −1 it was searched as H⁻ on metal, and separately as a hydroxyl beside two electrons that metals trap within 4.2 Å of the H, and a level takes the lower of those in each method unless it says otherwise. That second search mostly began by drawing two metals together as the O between them made way. It had no learned potential, hops or settling, so how fast its form arises is unknown, and charge 0 wasn't started from it. A hop moves an O or H by over 1.5 Å to another site, or changes what an H is bonded to. It keeps any trapped electrons at every minimum and saddle on its way, and in r²SCAN has a barrier back of at least 0.15 eV. Its barrier is r²SCAN's highest saddle over the start, with no zero-point energy or correction for images. Where it has several, those within 0.1 eV of that one were tested too, and some lower ones, as where its prefactor is large. Its rate adds the waiting time over any of them that lengthens the wait by a quarter or more in some method. An untested one may still be the slowest. A rate is along that one way, and counts no time in any minimum but the start. A hop's end may fall further. A single hop may be undone, so these aren't the activation energies of diffusion. Climbing-image nudged elastic bands (NEBs) ran towards the likeliest neighbouring minima. A saddle was sought at each hump, and any that converged was relaxed down both sides, until saddles, or NEBs with no hump, joined the two ends, or a few rounds had run. The lowest hops found are given, with each sort of end in turn. Rates are from harmonic transition-state theory with quantum modes and no thermal expansion, times Skodje and Truhlar's tunnelling factor for a parabolic barrier. A prefactor is one saddle's rate divided by exp(−barrier/kT), so it includes the zero-point energy, which the barrier leaves out. Every method's rate has r²SCAN's prefactor, in which any other mode within 15 cm⁻¹ of zero counts as 15. The modes are the whole cell's, at the lower cutoff. Structures and charges are r²SCAN's. In, Ga and Zn count as bonded to O within 2.65, 2.35 and 2.5 Å, and to H within 2.45, 2.2 and 2.25. A bond to O is broken or made if it passes that by 0.15 Å on both sides. Coordinates are in Å from the O, the vacant site, the H or the middle of two H.", "film's_making": "The film is modelled by 6 cubic, periodic and stoichiometric cells of 156 atoms, with no surface and no hydrogen of their own. A learned potential cooled each from a melt, at 10 K/ps from 1,900 to 700 K, at no pressure. 2 more of this film's cells were dropped for beginning to crystallise. r²SCAN relaxed the cells to zero pressure, though a cube keeps a shear stress of about 1 GPa, and aged them: it put a vacancy (neutral, and +2) or a proton at each O, or a hydride beside each metal atom, relaxed, undid that and relaxed again, and kept any form that was over 0.04 eV lower with no O–O or metal–metal bond. A wider search can still find lower ones. A sputtered or ALD film isn't made so, and its structure may differ.", "known_errors": "At 34 sites r²SCAN's search was repeated with twice the effort and another seed. Of their 50 lowest barriers, 37 stayed within 0.05 eV. The rest moved by a median of 24%, and three several-fold, mostly as the defect began in another form. At the full cutoff and with opposite finite differences, 12 hops' r²SCAN prefactors moved by 0.08 of a decade (root mean square; 20%), but the harmonic approximation itself wasn't tested. Converged again in cells eight times as large, in r²SCAN at the lower cutoff, 61 barriers moved by 0.10 eV (root mean square; 12% of their mean), and most where the defect rearranges the film widely. Nine more had saddles whose filled level lay over r²SCAN's conduction edge or within 0.3 eV of it, and at least four of those ionised. Even with their electrons kept at the defect, the nine fell by 25% on average (17% in HSE06 at those structures), and two by over 75%. At the same structures, 31 r²SCAN barriers differed in VASP by 0.05 eV (root mean square; 6%). Against the RPA at the same structures, 36 barriers of defects with H were on average 12% lower in r²SCAN, and 7 to 8% in HSE06 and DD-PBE0, while HISS's scattered by 12%. For 24 of bare vacancies, the root mean square difference was 5% in HSE06 and DD-PBE0, 10% in r²SCAN and 14% in HISS. ", "lab_check": "We found no measurement of single hops in a film, or of H⁻'s, so only H⁺'s long-range diffusion was tested. For H⁺ in crystalline In₂O₃, HSE06's diffusivity at 450 °C was 6 times the measured one, within our bar of 30 times, but its activation energy was 44% (0.21 eV) too high, which misses our bar of 25%. In amorphous InGaZnO₄, HSE06's diffusivity (a geometric mean of eight cells) was off from four measured ones by a factor of 12 (from the logarithms' root mean square), within the bar of 30, being about 12 times too low at 100 °C and 19 times too high at 400. Its activation energy was 54% (0.44 eV) over the slope through those four, which misses the bar of 25%, and the other methods' were 46 to 68% over. The search was widened after the first comparison, in which HSE06 had a factor of 14 and 61%. The four are from one study, by way of a later paper's figure, of films rich in H whose ratio we took to be 1:1:1, and don't lie on one line: deuterium's slope up to 200 °C is 0.89 eV, and H's from 300 °C is 1.29. In crystalline ZnO, where we set no bar as measured slopes disagree, HSE06's diffusivity at 300 °C was about 85 times two measured ones, which traps may lower. Models of films' anneals and transistors' drift that were built on like calculations have missed their tests against measurements.", "cell": {"atoms": "In12 Ga12 Zn48 O84", "side_Å": 12.51, "film's_density_g/cm³": 5.7}, "site": "cell 6, site 108, an O that was chosen at random, apart from its cell's others", "charges": [{"charge": "+1", "start": {"hydrogen_is": "a hydroxyl", "hydrogen": [{"nearest_O_Å": 0.992, "next_O_Å": 1.84, "between_those_O_Å": 2.82, "nearest_O's_metals": "Zn at 1.99 Å (4 O), Ga at 2.01 Å (4 O), Zn at 2.25 Å (4 O)", "Bader_charge_e": 0.61}]}, "search": "17 relaxations at neighbouring places, 24 NEBs and 28 saddles", "hops": [{"hop": "the proton moves to another O", "saddles_on_the_way": 1, "H_moves_Å": [2.12], "film's_change": {"furthest_move": "O by 0.55 Å", "move_over_0.5_Å": "1 O"}, "saddle": {"its_unstable_mode_moves_most": "H", "hydrogen": [{"nearest_O_Å": 1.098, "next_O_Å": 1.39, "between_those_O_Å": 2.47, "nearest_O's_metals": "Zn at 1.98 Å (4 O), In at 2.15 Å (4 O), Zn at 2.16 Å (5 O)", "Bader_charge_e": 0.61}], "atoms_within_3.5_Å_of_the_moving_H_xyz": "H 0.00 0.00 0.00; O -0.91 0.44 0.43; O 1.01 -0.83 -0.47; Zn -0.15 -1.28 1.51; In -1.05 1.68 -1.31; O 0.84 2.36 -0.77; Zn 0.69 -0.94 -2.35; Ga 2.49 -0.82 0.62; O 1.49 -0.59 2.19; O -0.78 0.28 -2.74; Zn -2.27 0.57 1.87; O -1.07 -2.81 0.87; Zn 0.42 3.28 0.88", "imaginary_wavenumber_cm⁻¹": 152}, "end": {"hydrogen_is": "a hydroxyl", "hydrogen": [{"nearest_O_Å": 0.972, "next_O_Å": 2.2, "between_those_O_Å": 2.79, "nearest_O's_metals": "Zn at 2.01 Å (4 O), Zn at 2.05 Å (4 O), In at 2.23 Å (4 O)", "Bader_charge_e": 0.57}]}, "end_over_the_start_eV": {"r²SCAN": 0.58, "HSE06": 0.59, "DD-PBE0": 0.58, "HISS": 0.54, "HSE06, relaxed": 0.59}, "barrier_eV": {"r²SCAN": 0.97, "HSE06": 1.0, "DD-PBE0": 1.01, "HISS": 1.06, "HSE06, relaxed": 1.0}, "barrier's_range_across_methods": {"eV": 0.09, "percent_of_their_mean": 9}, "zero-point_change_eV": -0.1, "rates": {"100 °C": {"prefactor_THz": 450.0, "log10_of_the_rate_per_second": {"r²SCAN": 1.6, "HSE06": 1.2, "DD-PBE0": 1.0, "HISS": 0.4, "HSE06, relaxed": 1.2}, "range_in_decades": 1.3, "H's_rate_over_D's": 2.2}, "250 °C": {"prefactor_THz": 210.0, "log10_of_the_rate_per_second": {"r²SCAN": 5.0, "HSE06": 4.7, "DD-PBE0": 4.6, "HISS": 4.1, "HSE06, relaxed": 4.7}, "range_in_decades": 0.9, "H's_rate_over_D's": 1.7}, "400 °C": {"prefactor_THz": 140.0, "log10_of_the_rate_per_second": {"r²SCAN": 6.9, "HSE06": 6.7, "DD-PBE0": 6.6, "HISS": 6.2, "HSE06, relaxed": 6.7}, "range_in_decades": 0.7, "H's_rate_over_D's": 1.5}}}, {"hop": "the proton moves to another O", "saddles_on_the_way": 2, "H_moves_Å": [3.66], "film's_change": {"furthest_move": "Zn by 0.94 Å", "move_over_0.5_Å": "2 Zn, 2 Ga and 1 O", "bonds_broken": "1 Ga–O and 2 Zn–O", "bonds_made": "1 Ga–O and 1 Zn–O"}, "saddle": {"its_unstable_mode_moves_most": "H", "hydrogen": [{"nearest_O_Å": 1.106, "next_O_Å": 1.4, "between_those_O_Å": 2.36, "nearest_O's_metals": "Ga at 1.90 Å (4 O), Ga at 1.99 Å (4 O), Zn at 2.27 Å (4 O)", "Bader_charge_e": 0.62}], "atoms_within_3.5_Å_of_the_moving_H_xyz": "H 0.00 0.00 0.00; O 0.73 -0.36 0.75; O -0.93 1.02 -0.21; Ga 0.25 1.48 1.34; Zn -0.34 -2.32 1.14; Ga 2.62 -0.55 0.68; Zn -1.69 1.28 -1.96; O -1.32 -2.53 -0.50; Zn -2.48 1.18 1.13; O -1.11 1.69 2.51; Zn -2.96 -1.47 -0.49; O 1.32 2.90 1.01", "imaginary_wavenumber_cm⁻¹": 564}, "end": {"hydrogen_is": "a hydroxyl", "hydrogen": [{"nearest_O_Å": 0.987, "next_O_Å": 1.91, "between_those_O_Å": 2.88, "nearest_O's_metals": "Ga at 1.88 Å (4 O), Ga at 1.91 Å (4 O)", "Bader_charge_e": 0.64}]}, "end_over_the_start_eV": {"r²SCAN": 0.55, "HSE06": 0.57, "DD-PBE0": 0.57, "HISS": 0.6, "HSE06, relaxed": 0.57}, "barrier_eV": {"r²SCAN": 0.99, "HSE06": 1.0, "DD-PBE0": 1.01, "HISS": 1.05, "HSE06, relaxed": 1.0}, "barrier's_range_across_methods": {"eV": 0.07, "percent_of_their_mean": 7}, "zero-point_change_eV": -0.11, "rates": {"100 °C": {"prefactor_THz": 470.0, "log10_of_the_rate_per_second": {"r²SCAN": 1.4, "HSE06": 1.2, "DD-PBE0": 1.1, "HISS": 0.5, "HSE06, relaxed": 1.2}, "range_in_decades": 0.9, "H's_rate_over_D's": 3.1}, "250 °C": {"prefactor_THz": 200.0, "log10_of_the_rate_per_second": {"r²SCAN": 4.8, "HSE06": 4.7, "DD-PBE0": 4.6, "HISS": 4.2, "HSE06, relaxed": 4.7}, "range_in_decades": 0.6, "H's_rate_over_D's": 2.2}, "400 °C": {"prefactor_THz": 120.0, "log10_of_the_rate_per_second": {"r²SCAN": 6.7, "HSE06": 6.6, "DD-PBE0": 6.6, "HISS": 6.2, "HSE06, relaxed": 6.6}, "range_in_decades": 0.5, "H's_rate_over_D's": 1.9}}}, {"hop": "the proton moves to another O", "saddles_on_the_way": 1, "H_moves_Å": [1.98], "film's_change": {"furthest_move": "Zn by 1.00 Å", "move_over_0.5_Å": "2 Zn and 2 O", "bonds_broken": "1 In–O and 1 Zn–O", "bonds_made": "1 Zn–O"}, "saddle": {"its_unstable_mode_moves_most": "H", "hydrogen": [{"nearest_O_Å": 1.098, "next_O_Å": 1.44, "between_those_O_Å": 2.42, "nearest_O's_metals": "Ga at 1.97 Å (5 O), Zn at 1.99 Å (4 O), In at 2.25 Å (6 O)", "Bader_charge_e": 0.61}], "atoms_within_3.5_Å_of_the_moving_H_xyz": "H 0.00 0.00 0.00; O 0.82 0.33 0.65; O -1.12 -0.90 -0.11; Ga 0.08 -1.25 1.58; Zn -0.01 2.06 1.19; Zn -1.82 -1.06 -1.87; O -1.58 2.35 -0.19; In 2.92 0.66 -0.10; O -1.30 -0.76 2.63; Zn -2.65 -1.01 1.17; O 0.64 -2.85 0.94; O 1.93 1.40 -2.05; Zn 0.36 0.95 -3.17", "imaginary_wavenumber_cm⁻¹": 459}, "end": {"hydrogen_is": "a hydroxyl", "hydrogen": [{"nearest_O_Å": 0.978, "next_O_Å": 2.17, "between_those_O_Å": 2.86, "nearest_O's_metals": "Ga at 1.98 Å (4 O), Zn at 2.06 Å (4 O), In at 2.28 Å (6 O)", "Bader_charge_e": 0.6}]}, "end_over_the_start_eV": {"r²SCAN": 0.92, "HSE06": 0.97, "DD-PBE0": 0.98, "HISS": 0.99, "HSE06, relaxed": 0.97}, "barrier_eV": {"r²SCAN": 1.2, "HSE06": 1.25, "DD-PBE0": 1.27, "HISS": 1.37, "HSE06, relaxed": 1.25}, "barrier's_range_across_methods": {"eV": 0.17, "percent_of_their_mean": 13}, "zero-point_change_eV": -0.11, "rates": {"100 °C": {"prefactor_THz": 380.0, "log10_of_the_rate_per_second": {"r²SCAN": -1.7, "HSE06": -2.3, "DD-PBE0": -2.6, "HISS": -3.9, "HSE06, relaxed": -2.3}, "range_in_decades": 2.3, "H's_rate_over_D's": 2.7}, "250 °C": {"prefactor_THz": 160.0, "log10_of_the_rate_per_second": {"r²SCAN": 2.6, "HSE06": 2.1, "DD-PBE0": 1.9, "HISS": 1.0, "HSE06, relaxed": 2.1}, "range_in_decades": 1.6, "H's_rate_over_D's": 2.0}, "400 °C": {"prefactor_THz": 100.0, "log10_of_the_rate_per_second": {"r²SCAN": 5.0, "HSE06": 4.6, "DD-PBE0": 4.5, "HISS": 3.8, "HSE06, relaxed": 4.6}, "range_in_decades": 1.3, "H's_rate_over_D's": 1.8}}}]}, {"charge": "−1", "start": {"hydrogen_is": "H on metal", "hydrogen": [{"nearest_O_Å": 2.521, "its_metals": "Zn at 1.86 Å (4 O), In at 1.91 Å (5 O), Zn at 2.17 Å (4 O)", "Bader_charge_e": -0.47}]}, "search": "22 relaxations at neighbouring places, 12 NEBs and 16 saddles", "ionising": "It can give electrons to the conduction band, as it becomes a hydroxyl. In r²SCAN the lowest such way found has its top 1.02 eV over the start. That is only an upper bound, and has no rate, since the band lies well over its true edge at this k-point.", "hops": [{"hop": "H moves among the metals", "saddles_on_the_way": 1, "H_moves_Å": [4.29], "film's_change": {"furthest_move": "O by 1.37 Å", "move_over_0.5_Å": "3 O and 3 Zn", "bonds_broken": "1 In–O and 3 Zn–O", "bonds_made": "1 In–O and 3 Zn–O"}, "saddle": {"its_unstable_mode_moves_most": "H", "hydrogen": [{"nearest_O_Å": 2.211, "its_metals": "Zn at 1.61 Å (4 O), In at 1.82 Å (4 O), Zn at 1.88 Å (4 O)", "Bader_charge_e": -0.43}], "atoms_within_3.5_Å_of_the_moving_H_xyz": "H 0.00 0.00 0.00; Zn 1.24 0.44 0.93; In 0.20 -1.38 -1.17; Zn -1.79 0.48 0.30; O -0.52 1.58 1.45; O -1.67 -0.40 -1.56; O 2.33 -0.72 -0.76; O 0.01 -2.55 0.53; O 1.22 1.58 -2.20; O -2.36 -0.84 1.71; O 2.08 2.16 0.68; Zn 1.07 2.89 -0.79; O 2.43 -0.45 2.21; Zn -1.27 -2.44 1.91; Zn -0.78 0.90 3.21; Ga 2.70 0.48 -2.13", "imaginary_wavenumber_cm⁻¹": 183}, "end": {"hydrogen_is": "H on metal", "hydrogen": [{"nearest_O_Å": 2.516, "its_metals": "In at 1.77 Å (4 O)", "Bader_charge_e": -0.39}]}, "end_over_the_start_eV": {"r²SCAN": 0.12, "HSE06": 0.12, "DD-PBE0": 0.11, "HISS": 0.04, "HSE06, relaxed": 0.12}, "barrier_eV": {"r²SCAN": 0.88, "HSE06": 1.02, "DD-PBE0": 1.05, "HISS": 1.22, "HSE06, relaxed": 1.02}, "barrier's_range_across_methods": {"eV": 0.33, "percent_of_their_mean": 32}, "zero-point_change_eV": -0.04, "rates": {"100 °C": {"prefactor_THz": 150.0, "log10_of_the_rate_per_second": {"r²SCAN": 2.3, "HSE06": 0.4, "DD-PBE0": 0.0, "HISS": -2.2, "HSE06, relaxed": 0.4}, "range_in_decades": 4.5, "H's_rate_over_D's": 0.8}, "250 °C": {"prefactor_THz": 170.0, "log10_of_the_rate_per_second": {"r²SCAN": 5.7, "HSE06": 4.4, "DD-PBE0": 4.1, "HISS": 2.5, "HSE06, relaxed": 4.4}, "range_in_decades": 3.2, "H's_rate_over_D's": 0.9}, "400 °C": {"prefactor_THz": 180.0, "log10_of_the_rate_per_second": {"r²SCAN": 7.7, "HSE06": 6.6, "DD-PBE0": 6.4, "HISS": 5.2, "HSE06, relaxed": 6.6}, "range_in_decades": 2.5, "H's_rate_over_D's": 1.0}}}, {"hop": "from H on metal to a hydroxyl", "saddles_on_the_way": 1, "H_moves_Å": [2.49], "film's_change": {"furthest_move": "Zn by 1.17 Å", "move_over_0.5_Å": "3 Zn, 5 O and 1 In", "bonds_broken": "3 In–O and 4 Zn–O", "bonds_made": "2 In–O and 3 Zn–O"}, "saddle": {"its_unstable_mode_moves_most": "H", "hydrogen": [{"nearest_O_Å": 1.519, "its_metals": "In at 1.76 Å (4 O), Zn at 2.16 Å (4 O)", "Bader_charge_e": -0.07}], "atoms_within_3.5_Å_of_the_moving_H_xyz": "H 0.00 0.00 0.00; O 1.10 0.95 -0.44; In -0.71 -0.80 1.41; Zn -0.39 1.34 -1.65; In 1.26 1.63 1.62; Zn 2.50 0.17 -1.39; O 0.76 -2.78 -0.60; O -0.63 2.67 1.30; O -2.11 1.95 -1.11; Zn -2.47 1.73 0.74; O 0.22 0.17 3.13; O -0.11 0.23 -3.23; O 0.49 -2.37 2.30; O 3.11 0.14 1.33; O -2.25 -2.25 1.21; O -2.50 0.49 2.31", "imaginary_wavenumber_cm⁻¹": 739}, "end": {"hydrogen_is": "a hydroxyl", "hydrogen": [{"nearest_O_Å": 0.979, "next_O_Å": 1.99, "between_those_O_Å": 2.95, "nearest_O's_metals": "Zn at 1.96 Å (4 O), Zn at 1.98 Å (4 O), In at 2.49 Å (5 O)", "Bader_charge_e": 0.6}], "trapped_electrons": {"of_the_highest_filled_level": "In with 4 O has 19% (and gains 0.63 e), In with 5 O has 13% (and gains 0.43 e)", "closest_of_those_metals": "In–In at 2.73 Å, against 3.16 in the perfect film"}}, "end_over_the_start_eV": {"r²SCAN": -0.08, "HSE06": -0.23, "DD-PBE0": -0.23, "HISS": -0.28, "HSE06, relaxed": -0.23}, "barrier_eV": {"r²SCAN": 1.36, "HSE06": 1.35, "DD-PBE0": 1.37, "HISS": 1.45, "HSE06, relaxed": 1.35}, "barrier's_range_across_methods": {"eV": 0.11, "percent_of_their_mean": 8}, "zero-point_change_eV": -0.04, "rates": {"100 °C": {"prefactor_THz": 36.0, "log10_of_the_rate_per_second": {"r²SCAN": -4.8, "HSE06": -4.7, "DD-PBE0": -4.9, "HISS": -6.1, "HSE06, relaxed": -4.7}, "range_in_decades": 1.4, "H's_rate_over_D's": 1.9}, "250 °C": {"prefactor_THz": 26.0, "log10_of_the_rate_per_second": {"r²SCAN": 0.3, "HSE06": 0.4, "DD-PBE0": 0.2, "HISS": -0.6, "HSE06, relaxed": 0.4}, "range_in_decades": 1.0, "H's_rate_over_D's": 1.6}, "400 °C": {"prefactor_THz": 23.0, "log10_of_the_rate_per_second": {"r²SCAN": 3.2, "HSE06": 3.3, "DD-PBE0": 3.1, "HISS": 2.5, "HSE06, relaxed": 3.3}, "range_in_decades": 0.8, "H's_rate_over_D's": 1.5}}, "notes": ["At the end, in r²SCAN, the highest filled level lies over the conduction edge or within 0.3 eV of it, so in a larger cell the band may take its electrons."]}]}], "note_on_the_runs": "A run of rough relaxations has up to four, with the time of all and the steps of the longest.", "run_times": ["rough r²SCAN relaxations of a search, in our DFT code, 11 runs (157 atoms): 67 to 501 s each on 8 vCPUs (AMD EPYC).", "rough r²SCAN bands, with their saddles and descents, in our DFT code, 36 runs (157 atoms): 121 to 2,086 s each on 8 vCPUs (AMD EPYC, Intel Xeon).", "r²SCAN saddle search and single point, in our DFT code, 6 runs (157 atoms): 257 to 315 s each on 8 vCPUs (AMD EPYC).", "single points in HSE06, DD-PBE0, HISS, with the search for lower states, in our DFT code, 10 runs (157 atoms): 34 to 59 s each on one H200.", "HSE06 saddle search and single point, in our DFT code, 5 runs (157 atoms): 25 to 39 s each on one H200.", "r²SCAN relaxation and single point, in our DFT code, 5 runs (157 atoms): 211 to 241 s each on 8 vCPUs (AMD EPYC).", "HSE06 relaxation and single point, in our DFT code, 5 runs (157 atoms): 21 to 33 s each on one H200.", "the whole cell's rough r²SCAN force constants, by finite differences, in our DFT code, 7 runs (157 atoms): 155 to 217 s each on one H200."]}